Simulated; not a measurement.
{"formula": "RhSnTe", "space_group": "P2_1/c", "property": "infrared spectrum", "method": {"name": "r²SCAN, from the harmonic vibrations at Γ and the Born charges", "program": "dft", "known_error": "In our tests of r²SCAN on 200 measured infrared and Raman lines of 41 crystals, half of the frequencies were within 1.6% and nine in ten within 7%, soft ones worst, but no intensity was compared with a measurement."}, "notes": ["By symmetry, the optical modes are 9Ag + 9Bg, seen in Raman spectra alone; and 8Au + 7Bu, seen in infrared spectra alone.", "Only a few kinds of bond are examined in naming a mode's motion, so it may also stretch others.", "The lines are at their harmonic, transverse frequencies. Stability away from Γ wasn't calculated. Intensities are areas, averaged over directions and for a mole of the formula as it's written. A relative one has the largest as 100, and is null where symmetry forbids the line. Brackets give the direction of the field that is absorbed. Only the main shares of the kinetic energy are given.", "The values leave out spin–orbit coupling."], "caution": "Some of these results are doubtful; see the notes after them.", "values": {"infrared_active_lines": 15, "strongest_line_cm-1": null}, "structure": {"cell": {"a": 6.723, "b": 6.642, "c": 6.815, "beta": 116.92}, "sites": [["Rh", "4e", 0.234, 0.0024, 0.2162], ["Sn", "4e", 0.1506, 0.6517, 0.3344], ["Te", "4e", 0.3441, 0.1283, 0.6316]], "relaxed_in": "r²SCAN", "starting_structure": "a calculated one from the Open Quantum Materials Database"}, "ground_state": {"method": "r²SCAN", "program": "dft", "energy_above_hull_meV_per_atom": 0, "magnetic_order": "none"}, "notes_on_the_results": {"notes": ["In r²SCAN the gap is only 0.24 eV, under the 0.3 eV that we ask of an infrared spectrum. So the spectrum's numbers are only as calculated, and none but the number of lines counts as a value.", "The Born charges, as means over directions and each element's atoms, are −4.26 for Rh, 3.62 for Sn and 0.63 for Te. A line's dipole needn't follow from the mean Born charges, since their principal values run from −0.11 to 1.14 for Te.", "The remaining notes are on the crystal's structure and ground state.", "Learned potentials relaxed some other structures of this formula and put them higher, and DFT didn't calculate them, so one may still be lower.", "In r²SCAN, a gap as narrow as this crystal's is often half the real one, or less."]}, "run_times": {"this_property": ["r²SCAN DFPT Γ-point phonons, permittivity and Born charges with their ground state (12 atoms, 144 k-points, 320-point k-mesh for the density and further k-points of its own for the field's response): 5.4 min on 16 vCPUs (Intel Xeon)."]}}